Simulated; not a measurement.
{"formula": "K2Pb(OH)6", "space_group": "R-3", "property": "point defect", "of": {"defect": "interstitial O"}, "method": {"name": "r²SCAN supercell at one k-point, searched from several starting structures in PBEsol, corrected for its size, and set against HSE06's band edges", "program": "VASP 6.6.1, with our DFT code for the band edges and the permittivity, and pydefect 0.10.1 for the correction"}, "notes": ["Charges from +4 to −2 were calculated, in a supercell of 105 atoms whose images lie 11.0 Å apart. There, at one mean-value k-point, away from Γ, VASP relaxed 23 defect structures with PBEsol, and then, with r²SCAN, the best at each charge that the defect held. A relaxation stops, often at its first step in the second functional, once it is predicted to gain under 4 meV more in the first or 8 meV in the second, and that gain is counted. One that runs out of steps may have up to 50 meV left. The size correction (after Kumagai and Oba) uses a static permittivity of 7.0 to 7.9 by axis.", "Each charge's spin was chosen at a k-point that splits degenerate levels, and in PBEsol unless another came close there, so a higher one may be the true one. Only its likeliest places were calculated, so a lower one may have been missed. Only the nearest neighbours are listed, so longer bonds may be left out.", "The remaining notes are on the crystal's structure and ground state.", "The gap in r²SCAN is typically 20 to 30% too narrow, by our tests."], "caution": "Some of these results are doubtful; see the notes after them.", "structure": {"cell": {"a": 6.641, "c": 12.839}, "sites": [["K", "6c", 0, 0, 0.2875], ["Pb", "3a", 0, 0, 0], ["O", "18f", 0.0293, 0.4472, 0.762], ["H", "18f", 0.0018, 0.449, 0.1953]], "relaxed_in": "r²SCAN", "starting_structure": "a calculated one from the Materials Project"}, "values": {"stable_charges": null, "transition_levels": null, "formation_energy_with_fermi_level_at_valence_band_top_eV": null, "formation_energy_with_fermi_level_in_mid_gap_eV": null}, "ground_state": {"method": "r²SCAN", "program": "our DFT code", "energy_above_hull_meV_per_atom": 0, "magnetic_order": "none"}, "notes_on_the_results": {"notes": ["The band edges are HSE06's, by our DFT code, 3.8 eV apart. Aligned by the mean electrostatic potential, HSE06's valence-band top lies 0.69 eV below r²SCAN's, and its conduction-band bottom 0.31 eV above r²SCAN's, whose gap is 2.79 eV with the supercell's settings. These values leave out spin–orbit coupling, which hardly changes the ground state's gap. Unless it is said below, a deep level stays put while those edges move, so its depth changes by that edge's shift.", "The defect's levels aren't settled, since at a charge of +4, +3, +2 and −1 a run didn't finish or didn't settle.", "The study goes on without counting those runs of the defect, so none of the numbers below is settled. That leaves no calculated state at a charge of +3, though one there may be stable. It may lie far lower, so any formation energy below may be far too high, and any charge beyond those that were calculated is a guess. As the Fermi level rises through the gap, the defect's charge goes from +2 to +1, then 0. (+2/+1) lies 0.67 eV above the valence-band top and 3.12 eV below the conduction-band bottom. (+1/0) lies 1.85 eV above the valence-band top and 1.94 eV below the conduction-band bottom.", "At a charge of 0, it has 1 H at 1.06 Å, and one H atom has moved 0.8 Å off its site. At a charge of +1, with one unpaired electron and 92% of the atoms' spin on two O, it has 1 O at 1.32 Å, and one H atom has moved 1.2 Å away from it. At a charge of +2, it has 2 O at 1.45 Å, and 2 H atoms have moved 0.7 to 0.8 Å off their sites.", "Formation energy, not settled: 2.02 eV with the Fermi level in mid-gap (−0.50 eV at the valence-band top and 2.02 eV at the conduction-band bottom), with a chemical potential, counted from the element at 0 K, of −0.88 eV for O, in equilibrium with solid KOH·H₂O from the Materials Project and solid PbO from the Materials Project. By these energies the crystal can't form from H₂ and O₂ at 1000 K and 1 bar (−0.71 eV for H and −1.10 eV for O), so the growth that needs the least of those gases is taken, whether or not it is the best. Where the energy is below zero, the defect would form until it had moved the Fermi level.", "At a charge of +1 the defect can capture an electron from the conduction-band bottom, which frees 1.94 eV. Its luminescence isn't settled, since its levels aren't, so these numbers are only for information. The atoms then move, by 2.8 amu^½ Å in mass-weighted distance, and give 1.55 eV to phonons, so the emission peaks at 0.39 eV. Of that relaxation, 0.36 eV is the correction for the cell's size, mostly for the ions' polarisation beyond it. The motion and its forces are only those within the cell. By the forces that set off that motion, the phonons' mean energy is 100 meV, and so the Huang–Rhys factor is 16. That makes the band 0.93 eV wide at half its height in the cold, and 0.95 eV at 300 K. The two states' parabolas cross 0.02 eV up, which is the classical barrier to capture without light. Any error in HSE06's gap passes into these energies.", "At a charge of +4, +3, +2 and −1 at least one starting structure didn't settle, or rearranged the whole cell, and is left out. Not every starting structure settled in the search for a distortion that traps a hole at a charge of −2, so a lower state at a charge of −1 may have been missed.", "These further numbers aren't settled. At a charge of −1 the search for a trapped hole found one that is bound by 3.51 eV, but its level reached the gap's other edge, where this method can't follow it."], "on_the_method": {"known_error": "This sort of defect wasn't checked systematically, but donors' levels deeper than 0.1 eV were 0.4 eV from measured ones on average, and anion vacancies' 0.6 eV; formation energies were 0.5 eV off for Schottky and Frenkel pairs, nearly all in halides, and a like calculation of neutral oxygen vacancies was 0.8 eV off."}}, "run_times": {"this_property": ["Our DFT code, r²SCAN single point (15 atoms, 4×4×4 k-mesh): 5 s on 4 vCPUs (Intel Xeon).", "Our DFT code, HSE06 single point (15 atoms, 4×4×4 k-mesh): 23 s on 16 vCPUs (Intel Xeon).", "Our DFT code, r²SCAN single point with band energies (15 atoms, 5×5×5 k-mesh, bands at 4 k-points): 9 s on 4 vCPUs (Intel Xeon).", "Our DFT code, r²SCAN DFPT Γ-point phonons, permittivity and Born charges with their ground state (15 atoms, 80 k-points, further k-points of its own for the field's response): 22 s on 16 vCPUs (AMD EPYC).", "pydefect, finite-size charge corrections, 30 runs: 2 to 5 s each on 4 vCPUs (AMD EPYC), summing to 88 s.", "Its runs, timed or not, include those on the perfect crystal, and any on an element, but not those behind its hull of competing phases."]}}